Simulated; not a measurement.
{"material": "amorphous Ta₇₁Ni₁₈Ti₁₁", "nominal_atomic_percent": {"Ni": 18.0, "Ta": 71.0, "Ti": 11.0}, "how_its_cells_were_made": "The learned potential PET-MAD-S 1.6 cooled 6 melts of about 100 atoms (starting temperature 2600 to 2700 K) at 20 to 21 K/ps, with its pressure corrected to DFT's, to 45% of their starting temperature, and then to 300 K in a few ps. VASP, in r²SCAN at one k-point, without spin, then relaxed each glass's atoms and volume at 0 K. So fast a quench leaves more disorder than a real glass has, and the composition may really crystallise or unmix.", "cell": "Number 4 of 6. One cell's values scatter about the glass's.", "atoms_in_the_cell": {"Ni": 18, "Ta": 72, "Ti": 11}, "structure": {"method": "A learned potential's quench, relaxed in r²SCAN by VASP.", "cubic_cell_side_angstrom": 11.965, "positions_angstrom": {"Ni": [[0.73, 2.22, 6.2], [7.42, 7.49, 3.69], [8.6, 4.21, 5.16], [0.82, 8.07, 6.42], [10.76, 3.47, 5.71], [5.17, 6.1, 0.12], [10.87, 11.7, 0.32], [11.94, 5.77, 2.36], [10.35, 5.81, 4.31], [5.31, 7.77, 4.91], [6.93, 2.48, 11.39], [3.35, 7.77, 3.35], [1.74, 1.55, 8.26], [9.81, 1.54, 8.67], [0.02, 3.42, 10.95], [5.23, 10.35, 5.62], [6.57, 9.97, 8.13], [4.93, 9.56, 10.28]], "Ta": [[11.22, 1.21, 4.16], [9.87, 7.39, 2.13], [7.53, 9.39, 5.75], [0.98, 3.52, 1.95], [3.26, 4.34, 0.35], [4.56, 1.93, 8.23], [9.47, 7.49, 11.0], [3.64, 11.63, 3.6], [10.73, 6.31, 6.77], [10.57, 10.13, 9.87], [11.81, 0.98, 9.85], [10.82, 9.62, 7.05], [6.14, 1.09, 1.72], [11.15, 10.13, 2.71], [5.76, 3.78, 1.82], [9.44, 11.28, 5.08], [6.62, 10.66, 0.78], [5.27, 6.45, 2.53], [0.96, 10.87, 11.56], [3.08, 6.47, 5.53], [2.71, 3.64, 9.51], [10.05, 8.35, 4.79], [2.01, 2.04, 4.28], [3.01, 0.11, 9.87], [3.69, 11.42, 0.61], [0.03, 3.54, 8.23], [2.38, 8.9, 10.67], [3.19, 4.55, 3.43], [7.63, 5.65, 8.72], [7.31, 2.12, 8.93], [5.64, 4.98, 4.77], [2.88, 0.36, 6.33], [2.21, 6.71, 1.4], [8.04, 5.24, 2.75], [0.01, 8.21, 0.45], [3.47, 2.02, 1.97], [10.26, 3.52, 3.14], [1.35, 10.41, 8.09], [3.0, 9.36, 5.42], [9.47, 3.28, 10.48], [7.72, 5.38, 11.87], [5.76, 7.86, 7.26], [8.25, 9.74, 3.0], [7.18, 7.96, 0.97], [5.95, 11.87, 9.91], [6.49, 3.46, 6.74], [7.89, 6.4, 5.92], [1.8, 1.8, 11.68], [6.32, 0.43, 6.71], [8.67, 0.41, 11.1], [7.51, 2.48, 3.79], [1.12, 0.35, 2.14], [9.4, 9.8, 0.53], [4.62, 5.4, 7.84], [10.58, 5.59, 9.46], [8.63, 11.39, 8.14], [4.84, 2.17, 4.58], [5.54, 4.33, 10.27], [0.1, 7.9, 9.15], [0.65, 7.7, 3.86], [4.18, 10.52, 7.96], [9.26, 3.89, 7.65], [4.4, 8.51, 0.54], [2.06, 9.62, 2.18], [3.06, 7.96, 8.0], [11.36, 0.4, 7.06], [3.34, 6.37, 10.29], [0.87, 5.66, 11.13], [7.67, 9.65, 10.35], [8.86, 8.14, 8.18], [0.73, 4.79, 4.99], [9.07, 0.39, 2.31]], "Ti": [[8.43, 2.91, 1.13], [4.6, 1.95, 11.34], [10.43, 4.91, 0.64], [6.69, 11.69, 4.06], [8.8, 1.69, 6.19], [0.72, 10.88, 4.9], [5.37, 9.36, 3.08], [6.02, 7.29, 10.02], [10.91, 1.97, 0.7], [1.52, 5.78, 7.87], [2.98, 3.67, 6.43]]}}, "density": {"method": "The volume that VASP's r²SCAN gave after the learned potential's quench.", "known_error": "Against 31 measured amorphous metals it was 3% high on average, and its root-mean-square error in a change was 9%.", "g_per_cm3": 14.2}, "resistivity": {"method": "Calculated by the Kubo–Greenwood formula, in r²SCAN without spin, by our plane-wave PAW DFT code, at 500 eV on a shifted 3×3×3 mesh. The formula's delta function is broadened to a half-width of 0.1 eV at 1/e of its height. The conductivity is averaged over the axes. The structure is VASP's relaxed one, with no thermal motion, so the temperature enters only by the Fermi function. Spin–orbit coupling, localisation beyond the cell, and a real sample's impurities, voids and surfaces are left out.", "known_error": "It narrowly missed our bar on 93 measured amorphous metals with under 40% of Mn, Fe and Co. It was about 10% low on average, and the root-mean-square error of the logarithm was 26% (32% among films), against 53% for one constant. By a split made afterwards, the 71 that are based on transition metals give 21% against 28%, with 83% of clearly different pairs in the right order, where our bar is 85%. All ten that measure over 300 µΩ cm came out at 0.4 to 0.7 of that. Only one of the 93 held nitrogen, and none was a boride or phosphide of an early transition metal.", "cautions": ["Some of these results are doubtful; see the notes after them."], "at_300_k_microohm_cm": 156.0, "at_other_broadenings_microohm_cm": {"0.05 eV": 164.0, "0.2 eV": 149.0, "0.4 eV": 145.0}, "notes_on_the_results": {"cautions": ["In this cell, the program found no broadening at which the conductivity is level at 300 K.", "Among the checked alloys that were calculated at 100 to 200 µΩ cm, one constant did as well as this method (22%), so a small difference from another such alloy may not be real."]}}, "density_of_states": {"method": "Our sums over the same levels, in r²SCAN without spin, by our plane-wave PAW DFT code, each broadened by exp(−x²/s²) with s = 0.15 eV, and counting both spins.", "known_error": "It wasn't checked against measurements. A measured Sommerfeld coefficient is larger than the bare one, by the electrons' coupling to vibrations and spins.", "at_the_fermi_level_per_ev_and_atom": 0.88}, "run_times": ["r²SCAN ground state and Kubo–Greenwood sums in our DFT code (101 atoms): 426 s on 16 vCPUs (AMD EPYC)."]}